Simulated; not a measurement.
{"formula": "Mg2InPN4", "space_group": "Pmn2_1", "property": "point defect", "of": {"defect": "interstitial N"}, "method": {"name": "HSE06 supercell at one k-point, with the atoms held where r²SCAN left them after a search in PBEsol, and corrected for its size", "program": "VASP 6.6.1, with our DFT code for the band gap and the permittivities, and pydefect 0.10.1 for the correction"}, "notes": ["Charges from +3 to −3 were calculated, in a supercell of 64 atoms whose images lie 10.0 Å apart. There, at one mean-value k-point, away from Γ, VASP relaxed 24 defect structures with PBEsol, and then, with r²SCAN, the best at each charge that the defect held. A relaxation stops, often at its first step in the second functional, once it is predicted to gain under 4 meV more in the first or 8 meV in the second, and that gain is counted. One that runs out of steps may have up to 50 meV left. The size correction (after Kumagai and Oba) uses a static permittivity of 7.8 to 9.9 by axis.", "Each charge's spin was chosen at a k-point that splits degenerate levels, and in PBEsol unless another came close there, so a higher one may be the true one. Only its likeliest places were calculated, so a lower one may have been missed. Only the nearest neighbours are listed, so longer bonds may be left out.", "The remaining notes are on the crystal's structure and ground state.", "The gap in r²SCAN is typically 20 to 30% too narrow, by our tests."], "caution": "Some of these results are doubtful; see the notes after them.", "structure": {"cell": {"a": 6.433, "b": 5.662, "c": 5.23}, "sites": [["Mg", "4b", 0.2472, 0.169, 0], ["In", "2a", 0, 0.3522, 0.4981], ["P", "2a", 0, 0.676, 0.9925], ["N", "2a", 0, 0.3938, 0.0828], ["N", "2a", 0, 0.6898, 0.6775], ["N", "4b", 0.2078, 0.8188, 0.1046]], "relaxed_in": "r²SCAN", "starting_structure": "a calculated one from the Alexandria database"}, "values": {"host_band_gap_eV": 3.22, "stable_charges": [2, 1, 0, -1], "transition_levels": [{"charges": "+2/+1", "above_valence_band_eV": 0.4, "below_conduction_band_eV": 2.81}, {"charges": "+1/0", "above_valence_band_eV": 1.04, "below_conduction_band_eV": 2.17}, {"charges": "0/-1", "above_valence_band_eV": 2.47, "below_conduction_band_eV": 0.74}]}, "ground_state": {"method": "r²SCAN", "program": "our DFT code", "energy_above_hull_meV_per_atom": 8, "magnetic_order": "none"}, "notes_on_the_results": {"notes": ["VASP then ran HSE06 on five of the defect's structures and on the perfect cell, with the atoms held. Those are the states that were stable in r²SCAN or might become so, and the hybrid hasn't tested any other charge. The valence-band top is the perfect cell's highest level, moved by r²SCAN's step from its k-point to the true top, and the gap of 3.2 eV is HSE06's by our DFT code.", "As the Fermi level rises through the gap, the defect's charge goes from +2 to +1, then 0, then −1. (+2/+1) lies 0.40 eV above the valence-band top and 2.81 eV below the conduction-band bottom. (+1/0) lies 1.04 eV above the valence-band top and 2.17 eV below the conduction-band bottom. (0/−1) lies 2.47 eV above the valence-band top and 0.74 eV below the conduction-band bottom.", "Counting from the valence-band top, the study from r²SCAN's energies, in the same gap, has (+2/+1) at 0.54 eV; (+1/0) at 1.12 eV; (0/−1) at 2.47 eV.", "At a charge of −1, it has 1 N at 1.48 Å, and one N atom has moved 0.8 Å away from it. At a charge of 0, with one unpaired electron and 87% of the atoms' spin on two N, it has 1 N at 1.36 Å. At a charge of +1, it has 1 N at 1.25 Å. At a charge of +2, with one unpaired electron and 56% of the atoms' spin on one N, it has 1 N at 1.20 Å.", "At a charge of +2, HSE06 leaves a force of 1.5 eV/Å, net of any in the perfect cell, on an atom, so that state might gain up to some tenths of an eV by relaxing.", "HSE06 often makes so wide a gap too narrow, by a few tenths of an eV or, in the widest, by over 2 eV, so levels may lie further from one edge or both than is given, and one just inside the true gap may be missed."], "on_the_method": {"known_error": "This sort of defect wasn't checked systematically, but donors' levels deeper than 0.1 eV were 0.3 eV from measured ones on average, and anion vacancies' 0.5 eV."}}, "run_times": {"this_property": ["Our DFT code, r²SCAN single point (16 atoms, 48 k-points): 7 s on 4 vCPUs (Intel Xeon 6975P-C).", "Our DFT code, HSE06 single point with band energies (16 atoms, 54 k-points, bands at 2 k-points): 54 s on 16 vCPUs (AMD EPYC).", "Our DFT code, r²SCAN single point with band energies (16 atoms, 108 k-points, bands at 4 k-points): 18 s on 4 vCPUs (AMD EPYC).", "Our DFT code, r²SCAN DFPT Γ-point phonons, permittivity and Born charges with their ground state (16 atoms, 96 k-points, further k-points of its own for the field's response): 52 s on 16 vCPUs (AMD EPYC).", "pydefect, finite-size charge corrections, 33 runs: 2 to 3 s each on 4 vCPUs, summing to 72 s.", "Its runs, timed or not, include those on the perfect crystal, and the semilocal search for the defect's structures."]}}